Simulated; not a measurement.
{"formula": "HgGeSe", "space_group": "Pmn2_1", "property": "phonon spectrum", "method": {"name": "harmonic phonons by finite displacements in r²SCAN+rVV10", "program": "Our DFT code for the forces and phonopy 4.13 for the interpolation, with our own scripts for the force constants and sums", "known_error": "In our tests of r²SCAN, 11 of 136 crystals with a measured structure had an imaginary mode, and in 7 crystals whose lowest mode was at 20i to 73i cm⁻¹, VASP's lay within 9 cm⁻¹ of it."}, "notes": ["The force constants are from frozen waves at 8 distinct wavevectors, on a superlattice that is at least 7 Å across.", "The LO–TO splitting is from Born charges and ε∞ found by perturbation theory in our DFT code with r²SCAN.", "The optical frequencies at Γ are without the shift of the longitudinal modes.", "The zone's boundary is listed only where a wave doubles the cell.", "The dispersion's lines are in the reciprocal axes of the conventional cell, and run from Γ up to the wave that doubles the primitive cell. A point with * is interpolated, which is least sure for the lowest branches, and can make a real mode imaginary. At ζ = 0 the longitudinal modes have their shift for that direction. On a superlattice under 10 Å across, a low mode with * can be off by half or more, as one was in our test of HfVGe. A mode with * that lies below the lowest calculated one may be the interpolation's own error.", "A negative frequency is an imaginary one.", "Wavevectors q are in the reciprocal axes of the conventional cell.", "The values leave out spin–orbit coupling."], "caution": "Some of these results are doubtful; see the notes after them.", "structure": {"cell": {"a": 3.644, "b": 7.457, "c": 5.806}, "sites": [["Hg", "2a", 0, 0.0284, 0], ["Ge", "2a", 0, 0.6318, 0.353], ["Se", "2a", 0, 0.6026, 0.7954]], "relaxed_in": "r²SCAN+rVV10", "starting_structure": "a calculated one from the Alexandria database"}, "values": {"has_imaginary_modes": true, "most_imaginary_frequency_cm-1": -10, "most_imaginary_at": "q = (0, 1/2, 0)", "highest_frequency_cm-1": 237, "optical_frequencies_at_gamma_cm-1": [15, 28, 33, 36, 40, 57, 62, 71, 115, 158, 162, 171, 185, 221, 223], "highest_longitudinal_frequency_at_gamma_cm-1": 236, "frequencies_at_zone_boundary_cm-1": {"q = (0, 1/2, 0)": [-10, 12, 18, 22, 34, 37, 38, 42, 46, 56, 74, 115, 158, 161, 171, 186, 223, 237], "q = (1/2, 1/2, 1/2)": [4, 4, 31, 31, 36, 36, 74, 74, 80, 80, 110, 110, 173, 173, 194, 194, 203, 203], "q = (1/2, 0, 1/2)": [10, 10, 33, 33, 39, 39, 73, 73, 82, 82, 109, 109, 173, 173, 195, 195, 205, 205], "q = (0, 1/2, 1/2)": [21, 21, 22, 22, 39, 39, 51, 51, 58, 58, 99, 99, 169, 169, 194, 194, 227, 227], "q = (1/2, 0, 0)": [21, 21, 22, 22, 40, 40, 76, 76, 78, 78, 92, 92, 168, 168, 187, 187, 203, 203], "q = (1/2, 1/2, 0)": [23, 23, 26, 26, 31, 31, 77, 77, 78, 78, 91, 91, 167, 167, 186, 186, 198, 198], "q = (0, 0, 1/2)": [24, 24, 27, 27, 29, 29, 50, 50, 62, 62, 99, 99, 169, 169, 194, 194, 226, 226]}, "dispersion_cm-1": {"(ζ, 0, 0)": {"ζ = 0": [0, 0, 0, 15, 28, 33, 36, 40, 57, 62, 71, 115, 158, 162, 185, 195, 221, 223], "ζ = 1/8*": [-12, 10, 21, 27, 29, 36, 38, 47, 57, 70, 71, 112, 158, 167, 184, 196, 216, 218], "ζ = 5/24*": [-14, 14, 23, 29, 36, 37, 40, 52, 58, 78, 83, 108, 159, 174, 182, 198, 208, 212], "ζ = 1/4*": [-12, 15, 23, 30, 35, 38, 46, 51, 61, 84, 89, 105, 160, 177, 181, 199, 204, 209], "ζ = 3/8*": [17, 18, 22, 28, 38, 40, 54, 61, 74, 94, 94, 98, 163, 174, 185, 190, 203, 203], "ζ = 1/2": [21, 21, 22, 22, 40, 40, 76, 76, 78, 78, 92, 92, 168, 168, 187, 187, 203, 203]}, "(0, ζ, 0)": {"ζ = 0": [0, 0, 0, 15, 28, 33, 36, 40, 57, 62, 71, 115, 158, 162, 171, 186, 221, 236], "ζ = 1/8*": [-4, 4, 9, 17, 26, 34, 36, 40, 57, 61, 72, 115, 158, 162, 171, 186, 221, 236], "ζ = 1/4*": [-7, 9, 14, 24, 24, 36, 36, 39, 57, 57, 72, 115, 158, 162, 171, 186, 222, 237], "ζ = 3/8*": [-9, 12, 17, 22, 32, 36, 38, 40, 52, 56, 73, 115, 158, 161, 171, 186, 223, 237], "ζ = 1/2": [-10, 12, 18, 22, 34, 37, 38, 42, 46, 56, 74, 115, 158, 161, 171, 186, 223, 237]}, "(0, 0, ζ)": {"ζ = 0": [0, 0, 0, 16, 28, 33, 36, 40, 57, 62, 72, 115, 162, 171, 185, 189, 223, 225], "ζ = 1/8*": [9, 9, 11, 28, 29, 35, 37, 39, 57, 62, 71, 115, 162, 171, 186, 191, 223, 225], "ζ = 1/4*": [16, 17, 17, 27, 33, 36, 39, 55, 56, 61, 71, 115, 165, 171, 188, 194, 225, 225], "ζ = 3/8*": [21, 22, 23, 26, 32, 33, 45, 54, 61, 62, 84, 110, 167, 171, 191, 196, 225, 226], "ζ = 1/2": [24, 24, 27, 27, 29, 29, 50, 50, 62, 62, 99, 99, 169, 169, 194, 194, 226, 226]}}, "density_of_states": {"bin_width_cm-1": 20, "percent_of_modes": [10, 24, 10, 8, 8, 6, 0, 0, 11, 12, 8, 3], "percent_imaginary": 0.5}, "mean_frequency_cm-1": null, "zero_point_energy_meV_per_atom": null, "vibrational_entropy_J_per_K_mol_atoms": null, "isochoric_heat_capacity_J_per_K_mol_atoms": null}, "ground_state": {"method": "r²SCAN+rVV10", "program": "our DFT code", "energy_above_hull_meV_per_atom": 83, "magnetic_order": "none"}, "notes_on_the_results": {"notes": ["There are imaginary modes at 1 of the 8 wavevectors that were calculated. The lowest calculated mode is 10i cm⁻¹ at q = (0, 1/2, 0). It has 42% of its kinetic energy on Hg, 30% on Se and 28% on Ge, and moves the atoms mostly along a. So the crystal would probably distort at 0 K, unless zero-point motion prevents it. Heat can make such a structure stable, which harmonic phonons can't show.", "The sums over the modes don't count as values, since they need every mode to be real. With every imaginary mode, which is 0.5% of all, taken as a real one of the same size, the sums over the zone give a mean frequency of 97 cm⁻¹, a zero-point energy of 18.1 meV per atom, and at 298 K an entropy of 53.0 and a heat capacity of 24.3 J/(K·mol of atoms). The lowest gap in the spectrum runs from 116 to 158 cm⁻¹.", "The remaining notes are on the crystal's structure and ground state.", "The crystal's relaxation moved far from the starting structure.", "Another structure of this formula, one from Alexandria in space group P2_1/m, lies 12 meV per atom below the crystal.", "In r²SCAN+rVV10, a gap as narrow as this crystal's is often half the real one, or less."]}, "run_times": {"this_property": ["Our DFT code, r²SCAN+rVV10 single point (6 atoms, 384 k-points): 31 s on 4 vCPUs (AMD EPYC).", "Our DFT code, r²SCAN+rVV10 single point, 53 runs: from 17 s (6 atoms, 384 k-points) to 61 s (12 atoms, 192 k-points) on 16 vCPUs (AMD EPYC), summing to 28 min.", "Our DFT code, r²SCAN DFPT permittivity and Born charges with their ground state (6 atoms, 144 k-points, 576-point k-mesh for the density and further k-points of its own for the field's response): 54 s on 16 vCPUs (AMD EPYC).", "phonopy, phonon spectrum and thermal properties from given force constants (6 atoms): 2 s on 4 vCPUs (AMD EPYC).", "phonopy, phonon density of states from given force constants (6 atoms): 2 s on 4 vCPUs (AMD EPYC).", "phonopy, phonon dispersion from given force constants (6 atoms): 2 s on 4 vCPUs (AMD EPYC).", "Together these used 7.8 vCPU-hours."]}}